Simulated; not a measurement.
{"formula": "Mg2RhGe", "space_group": "P6_3/mmc", "property": "electric field gradients and quadrupole couplings", "method": {"name": "r²SCAN", "program": "dft", "known_error": "In our tests on 74 crystals, 83 quadrupole couplings of various elements lay typically 10% from the measured ones, and within 25% four times in five, though small ones can be far off."}, "notes": ["The gradients are for atoms at rest. Vzz is the tensor's principal value of largest size. A coupling is the size of eQVzz/h, for the isotope's tabulated quadrupole moment Q (Stone, IAEA, INDC(NDS)-0833, 2021)."], "caution": "Some of these results are doubtful; see the notes after them.", "values": {"sites": {"Mg": {"Vzz_1e21_V_per_m2": -0.26, "asymmetry": 0.0, "Vzz_axis": "along c (along its bonds to Mg and Rh)", "isotope": "25Mg", "quadrupole_coupling_size_MHz": 1.27, "highest_NQR_line_MHz": 0.382}, "Rh": {"Vzz_1e21_V_per_m2": -1.47, "asymmetry": 0.0}, "Ge": {"Vzz_1e21_V_per_m2": 16.9, "asymmetry": 0.0, "isotope": "73Ge", "quadrupole_coupling_size_MHz": 80.3, "highest_NQR_line_MHz": 13.4}}}, "structure": {"cell": {"a": 4.268, "c": 8.779}, "sites": [["Mg", "4f", "1/3", "2/3", 0.5838], ["Rh", "2c", "1/3", "2/3", 0.25], ["Ge", "2b", 0, 0, 0.25]], "relaxed_in": "r²SCAN", "starting_structure": "a calculated one from the Open Quantum Materials Database"}, "ground_state": {"method": "r²SCAN", "program": "dft", "energy_above_hull_meV_per_atom": 0, "magnetic_order": "none"}, "notes_on_the_results": {"notes": ["At Rh and Ge, a coarser mesh of k-points may change the gradient by up to a quarter, or by 0.04 × 10²¹ V/m² where it is small."]}, "run_times": {"this_property": ["r²SCAN single point with electric field gradients (8 atoms, 3,610 k-points): 9 s on 16 vCPUs (AMD EPYC).", "r²SCAN single point with electric field gradients (8 atoms, 1,800 k-points): 21 s on 4 vCPUs (AMD EPYC).", "Together these used 3.8 vCPU-minutes."]}}